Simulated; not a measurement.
{"formula": "Li2AuPS4", "space_group": "I-4", "property": "spin–orbit splittings at the band edges", "method": {"name": "r²SCAN with spin–orbit coupling", "program": "dft", "known_error": "In our tests on 11 semiconductors with no atom heavier than tellurium, r²SCAN's split-off energies were typically 5% under the measured ones (in Carrier and Wei, arXiv:cond-mat/0403409), while its gaps are usually too narrow, and its spin splittings have had only one test against measurement (Sakano et al., arXiv:1205.3005)."}, "notes": ["The bands, and so the gap, were made self-consistent with spin–orbit coupling, with no atom moved.", "Coordinates of k are in the reciprocal axes of the conventional cell.", "The remaining notes are on the crystal's structure and ground state.", "The gap in r²SCAN is typically 20 to 30% too narrow, by our tests."], "values": {"r²SCAN_gap_without_the_coupling_eV": 2.33, "r²SCAN_gap_with_the_coupling_eV": 2.26, "valence_top_at": "near k = (0.46, 0.5, 0)", "conduction_bottom_at": "near k = (0.5, 0.5, 0.17)", "valence_spin_splitting_meV": 29, "valence_spin_splitting_coefficient_α_eV_Å": 0.32, "conduction_spin_splitting_meV": 15, "conduction_spin_splitting_coefficient_α_eV_Å": 0.1}, "structure": {"cell": {"a": 5.537, "c": 10.464}, "sites": [["Li", "2a", 0, 0, 0], ["Li", "2c", 0, 0.5, 0.25], ["Au", "2b", 0, 0, 0.5], ["P", "2d", 0, 0.5, 0.75], ["S", "8g", 0.2094, 0.2774, 0.862]], "relaxed_in": "r²SCAN", "starting_structure": "a calculated one from the Alexandria database"}, "ground_state": {"method": "r²SCAN", "program": "dft", "energy_above_hull_meV_per_atom": 85, "magnetic_order": "none"}, "notes_on_the_results": {"notes": ["Without the coupling, neither edge is a threefold level that lies clear of the other bands, so no split-off energy is given.", "Spins at the valence edge: the band's two branches lie 29 meV apart. The edge lies 0.047 Å⁻¹ from the zone-boundary point k = (0.5, 0.5, 0), where time reversal makes them meet, and 7.6 meV higher than the band there. Near that point they part by 2αk, with a linear coefficient α of 0.32 eV Å along [3 1 0] and 0.05 across it. The spins keep mostly to one axis, roughly along [1 −3 0]. Their component along it makes up 98% of their squared length, with each direction of k weighted by its splitting squared. The points that are equivalent to it, or nearly, have other axes, and over them all the share is 50%. Rashba's pattern makes up 38% of the spins' squared length, with the same weights.", "Spins at the conduction edge: the band's two branches lie 15 meV apart. The edge lies 0.100 Å⁻¹ from the zone-boundary point k = (0.5, 0.5, 0), where time reversal makes them meet, and 3.8 meV lower than the band there. Near that point they part by 2αk, with a linear coefficient α of 0.10 eV Å roughly along [3 −1 0], 0.08 along [0 0 1], and under 0.05 at right angles to both. The spins point towards the point or away from it, in a radial pattern, one way where k lies along [0 0 1] and the other way where it lies across that. Their component along any one axis makes up at most 57% of their squared length, with each direction of k weighted by its splitting squared. The points that are equivalent to it, or nearly, have other axes, and over them all the share is 34%. Rashba's pattern makes up 13% of the spins' squared length, with the same weights."]}, "run_times": {"this_property": ["r²SCAN+SOC single point with band energies (8 atoms, 4×4×4 k-mesh, with a search for the band edges over many further k-points): 19 s on 16 vCPUs (Intel Xeon)."]}}